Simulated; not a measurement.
{"formula": "ZnSnSbP", "space_group": "Cc", "property": "Mössbauer parameters", "of": {"nucleus": "119Sn"}, "method": {"name": "r²SCAN+rVV10", "program": "dft", "known_error": "In our tests its isomer shifts missed 27 measured ones by 0.12 mm/s on average, and its splittings were typically a quarter off, and too large for tin(II)."}, "notes": ["The parameters are for atoms at rest. Velocities are for the γ ray of 23.87 keV. The splitting has the sign of eQVzz, for the excited level's tabulated quadrupole moment Q of −132 mb (Stone, IAEA, INDC(NDS)-0833, 2021).", "The isomer shift is against CaSnO₃ or SnO₂, from the density at the nucleus by a straight line that is fitted to the measured shifts of 27 sites. How well it ranks similar crystals hasn't been tested.", "Spin–orbit coupling is left out, which can move the gradients at and beside Sn and Sb. In our tests it moved some heavy elements' by next to nothing, and Bi's in Bi₂Se₃ by over half.", "The remaining notes are on the crystal's structure and ground state.", "Without spin–orbit coupling, a narrow gap in r²SCAN+rVV10 of a compound of Sb, Te, Hg or Tl can be too wide as well as too narrow."], "values": {"sites": {"Sn": {"isomer_shift_mm_per_s": 1.82, "quadrupole_splitting_mm_per_s": 0.16, "Vzz_1e21_V_per_m2": -1.83, "asymmetry": 0.66, "Vzz_axis": "at 74° to its shortest bond (to P)"}}}, "structure": {"cell": {"a": 8.429, "b": 8.43, "c": 7.268, "beta": 125.34}, "sites": [["Zn", "4a", 0, 0.1494, 0], ["Sn", "4a", 0.0377, 0.3885, 0.5006], ["Sb", "4a", 0.1315, 0.1097, 0.7513], ["P", "4a", 0.1564, 0.3652, 0.2498]], "relaxed_in": "r²SCAN+rVV10", "starting_structure": "a calculated one from the Open Quantum Materials Database"}, "ground_state": {"method": "r²SCAN+rVV10", "program": "dft", "energy_above_hull_meV_per_atom": 24, "magnetic_order": "none"}, "notes_on_the_results": {"notes": ["By Löwdin's projections, Sn's valence shell holds 1.33 s and 2.32 p electrons, of which the p orbital along the axis of Vzz holds 0.82 electrons, and the two across it 0.75 each on average. These counts move charge from anions to cations, so they compare only between sites with like neighbours, and to about 0.03 electron. In our tests an imbalance of under 0.2 electron followed the gradient poorly. In a few test crystals an s electron was worth about +3.6 mm/s of shift, and a p electron −0.4."]}, "run_times": {"this_property": ["r²SCAN+rVV10 single point with electric field gradients (8 atoms, 200 k-points): 25 s on 4 vCPUs (AMD EPYC).", "r²SCAN+rVV10 single point (8 atoms, 200 k-points): 34 s on 4 vCPUs (AMD EPYC).", "Together these used 3.9 vCPU-minutes."]}}